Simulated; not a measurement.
{"formula": "Mg3P2", "space_group": "Ia-3", "property": "point defect", "of": {"defect": "interstitial P"}, "method": {"name": "HSE06 supercell at one k-point, with the atoms held where r²SCAN left them after a search in PBEsol, and corrected for its size", "program": "VASP 6.6.1, with our DFT code for the band gap and the permittivities, and pydefect 0.10.1 for the correction"}, "notes": ["VASP then ran HSE06 on six of the defect's structures and on the perfect cell, with the atoms held. Those are the states that were stable in r²SCAN or might become so, and the hybrid hasn't tested any other charge. The valence-band top is the perfect cell's highest level, moved by r²SCAN's step from its k-point to the true top, and the gap of 2.2 eV is HSE06's by our DFT code.", "The search stops at a charge of +3, though the defect has more electrons to lose. So a level may be missing where the Fermi level is low.", "The remaining notes are on the crystal's structure and ground state.", "The gap in r²SCAN is typically 20 to 30% too narrow, by our tests."], "caution": "Some of these results are doubtful; see the notes after them.", "values": {"host_band_gap_eV": 2.24, "stable_charges": [3, 0, -1], "further_charges_may_be_stable": true, "transition_levels": [{"charges": "+3/0", "above_valence_band_eV": 0.75, "below_conduction_band_eV": 1.5}, {"charges": "0/-1", "above_valence_band_eV": 1.46, "below_conduction_band_eV": 0.78}]}, "structure": {"cell": {"a": 12.011}, "sites": [["Mg", "48e", 0.1038, 0.1362, 0.6299], ["P", "8a", 0, 0, 0], ["P", "24d", 0.2737, 0, 0.25]], "relaxed_in": "r²SCAN", "starting_structure": "a measured one from the Crystallography Open Database"}, "ground_state": {"method": "r²SCAN", "program": "our DFT code", "energy_above_hull_meV_per_atom": 0, "magnetic_order": "none"}, "notes_on_the_results": {"notes": ["Charges from +3 to −3 were calculated, in a supercell of 80 atoms whose images lie 12.0 Å apart. There, at one mean-value k-point, away from Γ, VASP relaxed 29 defect structures with PBEsol, and then, with r²SCAN, the best at each charge that the defect held. A relaxation stops, often at its first step in the second functional, once it is predicted to gain under 4 meV more in the first or 8 meV in the second, and that gain is counted. One that runs out of steps may have up to 50 meV left. The size correction (after Kumagai and Oba) uses a static permittivity of 11.0.", "As the Fermi level rises through the gap, the defect's charge goes from +3 to 0, then −1. (+3/0) lies 0.75 eV above the valence-band top and 1.50 eV below the conduction-band bottom. It takes more than one electron at once (negative U), and there the charge +2 lies 0.20 eV higher and +1 lies 0.26 eV higher. (0/−1) lies 1.46 eV above the valence-band top and 0.78 eV below the conduction-band bottom.", "Counting from the valence-band top, the study from r²SCAN's energies, in the same gap, has (+3/0) at 0.73 eV; (0/−1) at 1.54 eV.", "At a charge of −1, it has 1 P at 2.23 Å and 3 Mg at 2.44 Å, and one P atom has moved 1.1 Å away from it. At a charge of 0, with one unpaired electron and 71% of the atoms' spin on two P, it has 1 P at 2.15 Å and 3 Mg at 2.47 to 2.58 Å, and one P atom has moved 1.1 Å away from it. At a charge of +3, it has 3 P at 2.23 to 2.28 Å, and one Mg atom has moved 2.6 Å away from it.", "Each charge's spin was chosen at a k-point that splits degenerate levels, and in PBEsol unless another came close there, so a higher one may be the true one. Only its likeliest places were calculated, so a lower one may have been missed. At a charge of +3 it has pushed one Mg so far that it may have taken that atom's site, and left that atom as the interstitial. The two may then cost less apart. Only the nearest neighbours are listed, so longer bonds may be left out."], "on_the_method": {"known_error": "This sort of defect wasn't checked systematically, but donors' levels deeper than 0.1 eV were 0.3 eV from measured ones on average, and anion vacancies' 0.5 eV."}}, "run_times": {"this_property": ["Our DFT code, r²SCAN single point (40 atoms, 3×3×3 k-mesh): 14 s on 4 vCPUs (AMD EPYC).", "Our DFT code, HSE06 single point (40 atoms, 3×3×3 k-mesh): 93 s on 32 vCPUs (AMD EPYC).", "Our DFT code, r²SCAN single point with band energies (40 atoms, 3×3×3 k-mesh, bands at 4 k-points): 8 s on 16 vCPUs (AMD EPYC).", "Our DFT code, r²SCAN DFPT Γ-point phonons, permittivity and Born charges with their ground state (40 atoms, 3×3×3 k-mesh, further k-points of its own for the field's response): 2.4 min on 16 vCPUs (AMD EPYC).", "pydefect, finite-size charge corrections, 42 runs: 2 to 4 s each on 4 vCPUs, summing to 1.9 min.", "Its runs, timed or not, include those on the perfect crystal, and the semilocal search for the defect's structures."]}}